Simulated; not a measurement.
{"formula": "ErPS4", "space_group": "I4_1/acd", "property": "Bader charges", "method": {"name": "r²SCAN, with Bader's analysis of the density", "program": "our DFT code", "known_error": "In our tests on ten compounds of lanthanides with 4f in the core, our DFT code's charge on the lanthanide was 0.03 to 0.08 e higher than VASP's, and no other element's differed by more."}, "notes": ["A Bader charge is not an oxidation state: in a salt it's usually smaller, and in an alloy it also counts how the atoms share the space.", "Our own script averages the atoms' charges, and gives any maximum of the density on a bond between two like atoms of a non-metal or metalloid to those atoms.", "The remaining notes are on the crystal's structure and ground state.", "A real form can lie above another if it is made at high pressure or temperature. DFT can also misrank two forms, as r²SCAN puts rutile above anatase, and hcp Co above bcc.", "Er is calculated as trivalent, with its 4f electrons held in the core, so their moment and levels are left out. Its PAW file is pslibrary's, regenerated with an added f projector that was set by agreement with VASP.", "The gap in r²SCAN is usually too narrow, but the 4f levels that are left out, above all Pr's and Tb's, can really lie inside a wide gap, and make the real one narrower still."], "structure": {"origin_choice": 2, "cell": {"a": 10.669, "c": 18.958}, "sites": [["Er", "8a", 0, 0.25, 0.375], ["Er", "8b", 0, 0.25, 0.125], ["P", "16e", 0.0374, 0, 0.25], ["S", "32g", 0.066, 0.995, 0.66], ["S", "32g", 0.0867, 0.1137, 0.0038]], "relaxed_in": "r²SCAN", "starting_structure": "a measured one from the Crystallography Open Database"}, "values": {"mean_charges_e": {"Er": 2.02, "P": 1.69, "S": -0.93}, "mean_basin_volumes_Å3": {"Er": 15.3, "P": 9.8, "S": 27.4}}, "ground_state": {"method": "r²SCAN", "program": "our DFT code", "energy_above_hull_meV_per_atom": 11, "magnetic_order_without_4f_moments": "none"}, "notes_on_the_results": {"notes": ["The remaining notes are on the crystal's structure and ground state.", "The crystal lies 11 meV per atom above another structure of this formula, one built by analogy with a form of LuPS₄, in space group P2_1/c."]}, "run_times": {"this_property": ["Our DFT code, r²SCAN single point with Bader charges (48 atoms, 36 k-points): 32 s on 16 vCPUs (AMD EPYC)."]}}